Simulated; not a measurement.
{"formula": "C6H8N10", "space_group": "P2_1/c", "property": "orbital make-up of the electronic states", "method": {"name": "r²SCAN+rVV10, with Löwdin's projections of the states", "program": "our DFT code", "known_error": "In our tests on 61 crystals, our DFT code and VASP agreed within 0.05 eV on a centre and 1 point on a share nine times in ten, but another choice of orbitals often changes a share by 10 to 60% of itself, and typically moves a centre by 0.1 eV, or by 0.3 for an early metal's d and 0.7 for a metal's p."}, "notes": ["Our DFT code projects the states on free atoms' orbitals, made orthogonal by Löwdin's method, and our own script averages over energy, so counts and shares are approximate.", "A shell's centre is the mean energy of the middle 80% of its filled states, over all its element's atoms, and its marks are the means around their 10% and 90% points. Its count includes its share of the bonds, so a formally empty shell has one too.", "Energies are from the valence-band top, and states are counted down to −12 eV. A shell may have gaps between its marks, so its centre is a mean and needn't be a level. Weight in a distant band can pull a mark far out, and the centre too.", "The shares of the highest filled and the lowest empty state are means over any states that are degenerate with them. Those within 0.3 eV can differ, since a flatter band nearby can outweigh that state.", "The rest of the states lies in shells that aren't named, such as most elements' outer s, or in no orbital, as between the atoms.", "The remaining notes are on the crystal's structure and ground state.", "In a crystal of molecules, the gap in r²SCAN+rVV10 was typically 35 to 45% narrower than by G₀W₀ in our tests."], "caution": "Some of these results are doubtful; see the notes after them.", "structure": {"cell": {"a": 5.88, "b": 7.877, "c": 10.015, "beta": 103.52}, "sites": [["C", "4e", 0.0903, 0.0689, 0.0152], ["C", "4e", 0.2089, 0.1697, 0.4727], ["C", "4e", 0.4224, 0.1736, 0.1487], ["H", "4e", 0.0572, 0.0267, 0.3098], ["H", "4e", 0.3165, 0.5543, 0.9091], ["H", "4e", 0.2901, 0.7469, 0.7039], ["H", "4e", 0.3884, 0.546, 0.1899], ["N", "4e", 0.0487, 0.2058, 0.936], ["N", "4e", 0.1772, 0.0261, 0.4], ["N", "4e", 0.273, 0.0409, 0.1186], ["N", "4e", 0.3948, 0.1781, 0.5804], ["N", "4e", 0.3919, 0.6534, 0.2465]], "relaxed_in": "r²SCAN+rVV10", "starting_structure": "a measured one from the Crystallography Open Database"}, "values": {"filled_shells": {"C 2p": {"electrons_per_atom": 1.9, "centre_eV": -5.91, "lower_mark_eV": -9.7, "upper_mark_eV": -3.1}, "H 1s": {"electrons_per_atom": 0.5, "centre_eV": -7.26, "lower_mark_eV": -10.6, "upper_mark_eV": -5.3}, "N 2p": {"electrons_per_atom": 3.9, "centre_eV": -4.05, "lower_mark_eV": -9.5, "upper_mark_eV": -0.4}}, "shares_within_0.3_eV_of_the_valence_band_top_percent": {"N 2p": 95, "C 2p": 1, "the rest": 4}, "shares_within_0.3_eV_of_the_conduction_band_bottom_percent": {"N 2p": 51, "C 2p": 44, "H 1s": 1, "the rest": 4}, "shares_of_the_highest_filled_state_percent": {"N 2p": 95, "C 2p": 1, "the rest": 4}, "shares_of_the_lowest_empty_state_percent": {"N 2p": 50, "C 2p": 45, "H 1s": 1, "the rest": 4}}, "ground_state": {"method": "r²SCAN+rVV10", "program": "our DFT code", "energy_above_hull_meV_per_atom": 41, "magnetic_order": "none"}, "notes_on_the_results": {"notes": ["What a shell has below the lowest energy that is counted, as in the 2s bands of N, O and F, is left out, so its count can be short. That limit may run through a band here, so the marks and centres of H 1s may depend on it.", "The remaining notes are on the crystal's structure and ground state.", "Its volume ends 5% smaller than in the measured structure from which it began. The calculation leaves out thermal and zero-point expansion."]}, "run_times": {"this_property": ["Our DFT code, r²SCAN+rVV10 single point with density of states (48 atoms, 60 k-points, 420-point k-mesh for the density of states): 85 s on 16 vCPUs (AMD EPYC)."]}}